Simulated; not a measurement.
{"formula": "Cs2NbBr6", "space_group": "Fm-3m", "property": "electric field gradients and quadrupole couplings", "method": {"name": "r²SCAN+rVV10", "program": "dft", "known_error": "In our tests on 74 crystals, none a known magnet or with a U, 83 quadrupole couplings lay typically 10% from the measured ones, but small ones can be far off, and in four salts with nearly degenerate d orbitals Fe's Mössbauer splittings were mostly 1.6 to 3 times too large."}, "notes": ["The gradients are for atoms at rest. Vzz is the tensor's principal value of largest size. A coupling is the size of eQVzz/h, for the isotope's tabulated quadrupole moment Q (Stone, IAEA, INDC(NDS)-0833, 2021).", "The gradients are those of the magnetic state, whose order, uneven filling of the orbitals or slight distortion can give a site a gradient or an asymmetry that the structure's symmetry forbids. Where it makes a site's atoms differ, the largest is given. An NQR line leaves out the hyperfine field of that order, which would split it.", "The remaining notes are on the crystal's structure and ground state.", "Without a U, the gap in r²SCAN+rVV10 of a compound with moments on an open d shell can be several times too narrow.", "r²SCAN+rVV10 can choose the wrong magnetic order, or give one to a crystal that really has none."], "caution": "The crystal's structure or ground state is in some doubt; see the notes after the results.", "values": {"sites": {"Cs": {"Vzz_1e21_V_per_m2": -1.11, "asymmetry": 0.0, "isotope": "133Cs", "quadrupole_coupling_size_MHz": 0.092, "highest_NQR_line_MHz": 0.02}, "Nb": {"Vzz_1e21_V_per_m2": -13.9, "asymmetry": 0.0, "isotope": "93Nb", "quadrupole_coupling_size_MHz": 107, "highest_NQR_line_MHz": 17.9}, "Br": {"Vzz_1e21_V_per_m2": 16.5, "asymmetry": 0.36, "Vzz_axis": "along ⟨100⟩ (towards a neighbouring Nb)", "isotope": "79Br", "quadrupole_coupling_size_MHz": 123, "highest_NQR_line_MHz": 62.8}}}, "structure": {"cell": {"a": 10.69}, "sites": [["Cs", "8c", 0.25, 0.25, 0.25], ["Nb", "4a", 0, 0, 0], ["Br", "24e", 0.2417, 0, 0]], "relaxed_in": "r²SCAN+rVV10", "starting_structure": "a calculated one, made by putting other elements into a structure from the Materials Project or the Crystallography Open Database and relaxing it with the learned potential PET-OMat"}, "ground_state": {"method": "r²SCAN+rVV10", "program": "dft", "energy_above_hull_meV_per_atom": 0, "magnetic_order": "ferromagnetic"}, "notes_on_the_results": {"notes": ["By Löwdin's projections, Br's p orbital along the axis of Vzz holds 1.69 electrons, and the two across it 1.81 each on average. These counts move charge from anions to cations, so they compare only between sites with like neighbours, and to about 0.03 electron. In our tests an imbalance of under 0.2 electron followed the gradient poorly.", "The remaining notes are on the crystal's structure and ground state.", "A distortion to a lower symmetry strains the crystal by up to 0.6% and shifts atoms by up to 0.01 Å, which is averaged out in the structure that is given."]}, "run_times": {"this_property": ["r²SCAN+rVV10 single point with electric field gradients (9 atoms, 5×5×5 k-mesh, spin-polarised): 57 s on 4 vCPUs (Intel Xeon).", "r²SCAN+rVV10 single point (9 atoms, 5×5×5 k-mesh, spin-polarised): 75 s on 4 vCPUs (Intel Xeon).", "Together these used 8.8 vCPU-minutes."]}}